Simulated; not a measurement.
{"formula": "Ru2TiSi", "space_group": "Fm-3m", "property": "relaxed structure and ground state", "method": {"name": "vdW-DF3-opt2", "program": "VASP 6.6.1", "in_general": "The crystal is relaxed with density functional theory in VASP, a plane-wave PAW code, using vdW-DF3-opt2, a nonlocal van der Waals functional, with spin. DFT starts from a learned potential's guess (PET-MAD or PET-OMat) where that lies near the starting structure, and from the starting structure too where the guess goes far. A few collinear magnetic orders are tried wherever a moment survives, and the relaxation keeps the starting symmetry unless such an order lowers it. All this is at 0 K, for perfectly ordered crystals, without zero-point energy, spin–orbit coupling or a Hubbard U. VASP gives the energies, forces and stresses, and our own optimiser moves the atoms and the cell, with the stress corrected for the finite cutoff."}, "structure": {"cell": {"a": 5.967}, "sites": [["Ru", "8c", 0.25, 0.25, 0.25], ["Ti", "4a", 0, 0, 0], ["Si", "4b", 0.5, 0.5, 0.5]], "relaxed_in": "vdW-DF3-opt2", "starting_structure": "a calculated one from the Materials Cloud three-dimensional crystals database, as copied in the data set Massive Atomic Diversity", "before_relaxation": {"space_group": "Fm-3m", "cell": {"a": 5.933}, "sites": [["Ru", "8c", 0.25, 0.25, 0.25], ["Ti", "4a", 0, 0, 0], ["Si", "4b", 0.5, 0.5, 0.5]]}}, "values": {"volume_Å3_per_atom": 13.28, "density_g_per_cm3": 8.69, "formation_energy_eV_per_atom": -0.872, "band_gap_eV": 0.0, "magnetic_order": "none"}, "notes_on_the_results": {"notes": ["Relaxed Ru₂TiSi: space group Fm-3m, 4 atoms in the primitive cell, 13.28 Å³ per atom, 8.69 g/cm³", "Neighbours: Ru has 4 Si at 2.58 Å, 4 Ti at 2.58 Å and 6 Ru at 2.98 Å. Ti has 8 Ru at 2.58 Å and 6 Si at 2.98 Å. Si has 8 Ru at 2.58 Å and 6 Ti at 2.98 Å.", "Formation energy: −0.872 eV per atom, from hcp Ru (space group P6_3/mmc), ω-Ti (space group P6/mmm; vdW-DF3-opt2 puts this form 12 meV per atom lower than hcp Ti) and Si (space group Fd-3m).", "Magnetism: no moments. No lower state came from starting with parallel spins.", "Band gap (vdW-DF3-opt2): none, as the valence and conduction bands overlap, by at least 0.10 eV. The density of states at the Fermi level, averaged over about 0.1 eV, is 0.02 per eV per atom."]}, "run_times": {"this_calculation": ["The learned potential PET-MAD, first guess at the structure, which DFT may not use (4 atoms): 12 s on 4 vCPUs (Intel Xeon).", "VASP, vdW-DF3-opt2 single point, 3 runs (4 atoms, light settings): from 21 s (432 k-points) to 27 s (5×5×5 k-mesh, spin-polarised) on 16 vCPUs, summing to 72 s.", "The learned potential PET-OMat, finite-difference Hessian to precondition DFT's relaxation, 3 runs (4 atoms): 11 to 13 s each on 4 vCPUs (AMD EPYC), summing to 37 s.", "VASP, vdW-DF3-opt2 relaxation, 3 runs (4 atoms, 3 steps): from 56 s (7×7×7 k-mesh) to 2.2 min (13×13×13 k-mesh) on 16 vCPUs, summing to 4.2 min.", "VASP, vdW-DF3-opt2 single point with band energies (4 atoms, 1,024 k-points, bands at 328 k-points): 1.8 min on 16 vCPUs (AMD EPYC).", "Together these used 2.0 vCPU-hours."]}}